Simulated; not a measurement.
{"formula": "CsF3", "space_group": "R-3m", "property": "band gap", "method": {"name": "HSE06, without phonons or spin–orbit coupling, but for the values that name the coupling", "program": "dft"}, "notes": ["HSE06's band edges were sought on its k-mesh, at points where the ground state's bands lie at or near their edges, and where its own levels pointed to a narrower gap. So a place that symmetry doesn't fix is usually taken from those bands, and is only rough.", "Coordinates of k are in the reciprocal axes of the conventional cell.", "The remaining notes are on the crystal's structure and ground state.", "DFT overbinds the F₃⁻ ion. In our test of the free ion, F⁻ and F₂ bind by 1.03 eV in CCSD(T), but by 1.76 in r²SCAN and 1.24 in HSE06. So a crystal that holds it can seem more stable than it is, by about that difference for each ion. In our tests on three salts of Br₃⁻ and I₃⁻, which are measured from the solid halogens, r²SCAN and HSE06 differed by under 0.1 eV, against 0.6 to 0.7 for those of F₃⁻."], "structure": {"cell": {"a": 5.35, "c": 9.327}, "sites": [["Cs", "3a", 0, 0, 0], ["F", "3b", 0, 0, 0.5], ["F", "6c", 0, 0, 0.3158]], "relaxed_in": "r²SCAN", "starting_structure": "a calculated one from the Alexandria database"}, "values": {"band_gap_eV": 4.06, "gap_type": "indirect", "valence_top_at": "zone-boundary point k = (0, 0, 1.5)", "conduction_bottom_at": "near k = (0, 0, 0.49)", "least_direct_gap_eV": 4.1, "least_direct_gap_at": "zone-boundary point k = (0, 0, 1.5)", "band_gap_with_spin_orbit_eV": 4.03}, "ground_state": {"method": "r²SCAN", "program": "dft", "energy_above_hull_meV_per_atom": 0, "band_gap_eV": 2.79, "magnetic_order": "none"}, "notes_on_the_results": {"notes": ["The gap with spin–orbit coupling is HSE06's, less the 0.03 eV that the coupling takes from the gap in r²SCAN on this structure."], "on_the_method": {"known_error": "In our tests on ten ionic halides to which it gave 4 to 6 eV, HSE06 was 1.1 to 2.6 eV narrower than the measured band gap."}}, "run_times": {"this_property": ["HSE06 single point with band energies (4 atoms, 175 k-points, bands at 6 k-points): 11 s on 16 vCPUs (Intel Xeon).", "r²SCAN+SOC single point with band energies (4 atoms, 175 k-points, with a search for the band edges over many further k-points): 6 s on 4 vCPUs (AMD EPYC).", "Together these used 3.3 vCPU-minutes.", "Of these, the runs added for a study of the band edges with spin–orbit coupling (methods run: r²SCAN+SOC) used 24 vCPU-seconds.", "A calculation may also rest on runs that weren't added for it."]}}